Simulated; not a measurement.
{"formula": "C6H10O2S", "space_group": "Pnma", "property": "orbital make-up of the electronic states", "method": {"name": "r²SCAN+rVV10, with Löwdin's projections of the states", "program": "our DFT code", "known_error": "In our tests on 61 crystals, our DFT code and VASP agreed within 0.05 eV on a centre and 1 point on a share nine times in ten, but another choice of orbitals often changes a share by 10 to 60% of itself, and typically moves a centre by 0.1 eV, or by 0.3 for an early metal's d and 0.7 for a metal's p."}, "notes": ["Our DFT code projects the states on free atoms' orbitals, made orthogonal by Löwdin's method, and our own script averages over energy, so counts and shares are approximate.", "A shell's centre is the mean energy of the middle 80% of its filled states, over all its element's atoms, and its marks are the means around their 10% and 90% points. Its count includes its share of the bonds, so a formally empty shell has one too.", "What a shell has below the lowest energy that is counted, as in the 2s bands of N, O and F, is left out, so its count can be short.", "Energies are from the valence-band top, and states are counted down to −12 eV. A shell may have gaps between its marks, so its centre is a mean and needn't be a level. Weight in a distant band can pull a mark far out, and the centre too.", "The shares of the highest filled and the lowest empty state are means over any states that are degenerate with them. Those within 0.3 eV can differ, since a flatter band nearby can outweigh that state.", "The rest of the states lies in shells that aren't named, such as most elements' outer s, or in no orbital, as between the atoms.", "The remaining notes are on the crystal's structure and ground state.", "In a crystal of molecules, the gap in r²SCAN+rVV10 was typically 35 to 45% narrower than by G₀W₀ in our tests."], "values": {"filled_shells": {"C 2p": {"electrons_per_atom": 3.1, "centre_eV": -3.67, "lower_mark_eV": -7.6, "upper_mark_eV": -0.7}, "H 1s": {"electrons_per_atom": 0.7, "centre_eV": -4.3, "lower_mark_eV": -9.5, "upper_mark_eV": -1.3}, "O 2p": {"electrons_per_atom": 4.8, "centre_eV": -2.65, "lower_mark_eV": -6.3, "upper_mark_eV": -0.8}, "S 3p": {"electrons_per_atom": 1.8, "centre_eV": -5.87, "lower_mark_eV": -9.3, "upper_mark_eV": -3.4}}, "shares_within_0.3_eV_of_the_valence_band_top_percent": {"C 2p": 67, "O 2p": 20, "H 1s": 12, "the rest": 1}, "shares_within_0.3_eV_of_the_conduction_band_bottom_percent": {"C 2p": 74, "H 1s": 7, "S 3p": 6, "O 2p": 4, "the rest": 9}, "shares_of_the_highest_filled_state_percent": {"C 2p": 65, "O 2p": 22, "H 1s": 12, "the rest": 1}, "shares_of_the_lowest_empty_state_percent": {"C 2p": 72, "S 3p": 7, "H 1s": 6, "O 2p": 4, "the rest": 10}}, "structure": {"cell": {"a": 12.214, "b": 7.423, "c": 7.373}, "sites": [["C", "4c", 0.0641, 0.25, 0.0954], ["C", "4c", 0.0984, 0.25, 0.2935], ["C", "4c", 0.3576, 0.25, 0.9142], ["C", "4c", 0.4035, 0.25, 0.6157], ["C", "4c", 0.4396, 0.25, 0.4246], ["C", "4c", 0.4511, 0.25, 0.7798], ["H", "4c", 0.0376, 0.25, 0.6877], ["H", "4c", 0.1873, 0.25, 0.3072], ["H", "8d", 0.0668, 0.1311, 0.3637], ["H", "8d", 0.0982, 0.1319, 0.0267], ["H", "8d", 0.0957, 0.6325, 0.8555], ["H", "8d", 0.1528, 0.6286, 0.496], ["O", "8d", 0.2102, 0.0839, 0.6897], ["S", "4c", 0.2709, 0.25, 0.7148]], "relaxed_in": "r²SCAN+rVV10", "starting_structure": "a measured one from the Crystallography Open Database"}, "ground_state": {"method": "r²SCAN+rVV10", "program": "our DFT code", "energy_above_hull_meV_per_atom": 211, "magnetic_order": "none"}, "notes_on_the_results": {"notes": ["The remaining notes are on the crystal's structure and ground state.", "Its volume ends 9% smaller than in the measured structure from which it began. The calculation leaves out thermal and zero-point expansion."]}, "run_times": {"this_property": ["Our DFT code, r²SCAN+rVV10 single point with density of states (76 atoms, 48 k-points, 320-point k-mesh for the density of states): 66 s on 16 vCPUs (AMD EPYC)."]}}